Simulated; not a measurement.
{"material": "amorphous SiO₂/largely crystalline HfO₂ with an oxide layer of 75% Tm and 25% C", "family": "dipole layers between amorphous silica and largely crystalline hafnia", "design": {"dopant": "Tm", "codopant": "C", "share": 25}, "added_cations_1e14_per_cm2": {"C": 1.81, "Tm": 5.44}, "method": "Learned potentials made this structure. NEP89 quenched the two films, and PET-MAD relaxed them, and then, with every mass set to 25 u, melted the middle of the stack at 5000 K, held it at 3200 K for 4.5 ps, cooled it to 1400 K in 9 ps and then to 100 K, and relaxed it. r²SCAN in our DFT code at 500 eV (PAW, Γ point, dipole correction) then relaxed it for up to 12 steps, towards 0.12 eV/Å. Atoms tagged 0 stayed where the potentials put them, and those tagged 2 moved as one body. The undoped stacks' and crystalline oxides' values were calculated beforehand in our DFT code, with the same PAW files. A threshold shift is the vacuum step of a blank, which is the same stack with a layer of HfO₂, less this stack's. The learned potential is poor for open 4f shells, so it melted Lu in place of Tm, and only the DFT relaxation tells the two apart. There Tm is trivalent, with its 4f electrons held in the core, so their levels are left out of the gap. In trials with C alone, no chain of bonds joined the silica to the hafnia in 12 of 16 cells. The shift of such a cell is that of two separate faces with the oxide between them, and not of a bonded gate stack. About half of the carbon was free CO₂.", "check_against_measurements": "This method missed its check: for six elements, differences between mean shifts were 0.32 V off, where 0.25 was allowed and predicting no change gives 0.44. That supports a large change's direction, and not its size. The other quantities are unchecked. No measured shift was compared for C. No measured shift was compared for Tm.", "limits": "There is no silicon channel, gate metal or fixed charge, and the layer was put at the interface by hand. The potentials have no explicit long-range electrostatics. PET-MAD's energies favour large dipoles more than r²SCAN's do, so it probably exaggerates differences between layers. The slab's free faces can set its gap. The melt's height is fixed by an assumed volume for each oxide, which the added thickness mostly repeats.", "note": "This is one small glass. Its step scatters from glass to glass by 0.6 to 1.2 V, depending on the layer, so only the mean of many is a prediction. A state's shares are as our DFT code divides it among the atoms, and another division would give other shares.", "caution": "Some of these results are doubtful; see the notes after them.", "zero_of_the_shifts": "The blank only adds HfO₂ to HfO₂, which should shift nothing, yet its vacuum step lies 0.26 ± 0.05 V from that of the stack with no layer, for an unknown cause. So the zero of these shifts is unsure by about that much, and those from the blank were mostly more negative than the measured ones.", "threshold_shift_of_all_cells_V": {"mean": -0.318, "standard_error": 0.092, "cells": 124, "mean_from_the_stack_with_no_layer": -0.047}, "r2SCAN": {"vacuum_step_hafnia_less_silica_eV": -1.625, "slab_gap_eV": 3.979, "highest_filled_state_shares": {"Si": 0.02, "O": 0.95, "Hf": 0.01, "Tm": 0.02, "C": 0.0}, "lowest_empty_state_shares": {"Si": 0.0, "O": 0.39, "Hf": 0.61, "Tm": 0.0, "C": 0.0}, "threshold_shift_V": 0.252, "largest_force_left_eV_per_angstrom": 0.103, "dopants": {"C": {"effective_coordination_number": 2.47, "oxygen_bond_angstrom": 1.217, "share_of_its_oxygens_on_Si": 0.2, "share_of_its_oxygens_on_Hf": 0.0}, "Tm": {"effective_coordination_number": 5.08, "oxygen_bond_angstrom": 2.195, "share_of_its_oxygens_on_Si": 0.43, "share_of_its_oxygens_on_Hf": 0.61}}, "Si_O_Si_bridges": 41, "oxygens_on_one_Si": 14, "O_O_bonds": 0}, "structure_from_the_learned_potentials": {"cell_angstrom": [10.5, 10.5, 29.0], "elements": "Si Si Si O Si O Si O O O O Si Si Si Si O O Si O Si Si O O Si O Si O O Si O O Si O Si O Si Si O Si Si Si O O O O O O O O Si O O O O Si O O O O O O O O O O O O O O O O O O Hf Hf O O O O O O O O O Hf O O O O O O O O Hf O O O Hf O Hf O O Hf O Hf Hf Hf O O O Hf O O Hf Hf O O Hf O O Hf Hf O O O Hf Hf O O Hf Hf O Hf O O O O Hf Hf O O Hf O O O Tm Tm Tm O Tm O O O O O O Tm C O Tm O O O C O", "tags": "101111000111011101011101101001101000010001110000010101001001000001010111211112112111222122212111221211221122222222112222112121111211212112121221111111111111111111111", "positions_angstrom": [[0.311, 4.266, 15.178], [4.583, 10.281, 5.978], [4.503, 6.095, 10.384], [0.745, 1.398, 10.11], [0.508, 8.99, 12.708], [8.27, 3.974, 9.954], [7.96, 3.932, 8.363], [3.571, 0.845, 5.22], [2.392, 4.998, 7.482], [4.432, 9.289, 11.551], [5.726, 6.796, 9.549], [8.721, 7.356, 11.89], [2.43, 1.911, 5.737], [4.53, 9.421, 14.776], [4.548, 2.992, 10.412], [3.141, 0.705, 9.787], [4.439, 0.126, 7.581], [2.194, 1.573, 10.787], [9.932, 1.533, 7.236], [8.983, 4.322, 11.375], [10.323, 0.08, 10.171], [4.073, 6.706, 11.822], [4.771, 2.489, 8.758], [3.556, 8.197, 12.312], [4.971, 4.548, 10.571], [3.667, 1.329, 8.382], [3.176, 6.26, 9.511], [2.744, 3.464, 5.308], [8.448, 7.494, 6.534], [9.956, 7.77, 12.892], [5.704, 10.217, 13.934], [3.612, 7.319, 6.265], [5.106, 8.883, 16.169], [7.721, 10.218, 5.796], [0.664, 5.128, 5.616], [2.115, 6.365, 8.313], [6.062, 6.389, 8.003], [10.275, 8.516, 16.262], [2.249, 4.91, 5.857], [8.604, 1.15, 8.09], [9.87, 1.815, 5.632], [2.854, 3.091, 10.664], [0.378, 9.344, 9.267], [9.205, 7.65, 10.366], [9.361, 3.34, 5.295], [0.924, 1.578, 5.167], [7.606, 2.42, 7.905], [9.434, 7.773, 7.812], [8.337, 8.736, 5.494], [10.225, 7.851, 9.169], [4.711, 6.505, 7.143], [5.094, 2.079, 11.631], [7.852, 10.403, 7.409], [10.254, 10.028, 11.674], [9.651, 4.77, 6.038], [9.295, 4.494, 7.611], [0.742, 6.607, 9.096], [6.132, 10.405, 5.451], [3.072, 6.178, 5.208], [8.489, 5.754, 11.945], [4.128, 8.732, 5.678], [7.008, 7.414, 7.228], [8.808, 6.131, 5.704], [6.715, 4.896, 7.993], [2.352, 7.602, 7.274], [1.488, 0.089, 18.883], [8.712, 0.802, 5.053], [1.933, 8.43, 12.128], [2.51, 1.845, 7.364], [8.902, 0.652, 9.602], [7.426, 8.233, 12.166], [0.036, 4.058, 11.433], [8.581, 1.672, 23.874], [2.992, 6.905, 19.744], [8.374, 0.086, 19.765], [4.609, 3.591, 18.299], [3.45, 0.173, 14.848], [8.55, 3.423, 21.919], [0.71, 9.876, 14.04], [5.22, 2.056, 16.3], [0.896, 8.658, 23.947], [7.113, 1.72, 20.067], [1.63, 6.949, 18.203], [7.377, 2.789, 17.888], [4.705, 5.16, 22.404], [8.584, 8.664, 23.883], [8.548, 10.411, 21.927], [6.218, 5.191, 16.554], [5.825, 3.414, 22.107], [3.335, 1.665, 23.886], [8.553, 6.922, 21.918], [9.538, 0.051, 18.126], [0.58, 6.917, 22.118], [3.335, 3.55, 19.878], [1.271, 4.37, 16.573], [9.723, 5.123, 20.267], [3.336, 8.655, 23.874], [7.294, 6.913, 23.5], [4.269, 0.026, 18.208], [9.96, 5.168, 22.405], [4.301, 1.661, 20.22], [8.136, 8.735, 15.407], [7.289, 3.418, 23.5], [3.301, 6.894, 21.926], [8.402, 6.728, 19.794], [1.634, 1.081, 14.425], [9.961, 8.663, 22.417], [3.295, 10.417, 21.929], [3.296, 3.405, 21.92], [3.334, 5.151, 23.88], [9.961, 1.666, 22.412], [0.894, 1.666, 23.942], [0.891, 5.166, 23.938], [7.292, 10.415, 23.508], [5.702, 5.492, 18.367], [4.301, 6.948, 18.173], [0.573, 3.416, 22.121], [2.045, 10.412, 23.517], [6.145, 8.661, 23.931], [0.574, 10.413, 22.134], [8.412, 3.314, 19.701], [5.742, 1.617, 18.367], [6.14, 5.164, 23.929], [9.326, 8.676, 20.17], [8.581, 5.172, 23.871], [0.5, 5.23, 18.366], [5.397, 8.766, 18.106], [1.94, 8.569, 20.168], [9.919, 3.401, 18.322], [2.044, 6.908, 23.511], [3.155, 10.278, 19.865], [6.795, 10.243, 18.496], [4.704, 1.665, 22.41], [4.505, 8.687, 20.151], [6.142, 1.671, 23.933], [9.744, 1.632, 20.23], [7.233, 4.996, 19.638], [4.712, 8.659, 22.407], [0.404, 1.588, 18.146], [5.82, 10.415, 22.123], [9.284, 4.406, 15.639], [2.045, 3.412, 23.508], [5.826, 6.91, 22.109], [1.943, 5.071, 19.822], [9.606, 6.713, 18.247], [4.895, 1.752, 14.052], [1.624, 3.842, 12.731], [3.112, 2.94, 16.614], [0.446, 2.795, 14.308], [0.399, 8.68, 18.597], [3.094, 2.826, 14.447], [3.867, 8.224, 13.919], [4.478, 5.273, 20.271], [6.807, 7.37, 18.726], [8.246, 3.366, 12.537], [6.999, 2.459, 14.066], [6.347, 9.933, 11.965], [7.643, 2.301, 12.93], [2.108, 2.67, 18.622], [7.392, 3.634, 15.961], [2.049, 1.41, 12.382], [7.666, 1.218, 12.33], [0.988, 5.236, 14.094], [9.2, 8.623, 15.823], [1.411, 1.45, 16.402]]}, "structure_after_r2SCAN": {"cell_angstrom": [10.5, 10.5, 29.0], "elements": "Si Si Si O Si O Si O O O O Si Si Si Si O O Si O Si Si O O Si O Si O O Si O O Si O Si O Si Si O Si Si Si O O O O O O O O Si O O O O Si O O O O O O O O O O O O O O O O O O Hf Hf O O O O O O O O O Hf O O O O O O O O Hf O O O Hf O Hf O O Hf O Hf Hf Hf O O O Hf O O Hf Hf O O Hf O O Hf Hf O O O Hf Hf O O Hf Hf O Hf O O O O Hf Hf O O Hf O O O Tm Tm Tm O Tm O O O O O O Tm C O Tm O O O C O", "tags": "101111000111011101011101101001101000010001110000010101001001000001010111211112112111222122212111221211221122222222112222112121111211212112121221111111111111111111111", "positions_angstrom": [[0.369, 4.482, 15.029], [4.583, 10.281, 5.978], [4.519, 6.117, 10.371], [0.716, 1.513, 9.984], [0.58, 9.079, 12.646], [8.28, 4.005, 9.951], [7.96, 3.932, 8.363], [3.571, 0.845, 5.22], [2.392, 4.998, 7.482], [4.492, 9.273, 11.408], [5.735, 6.826, 9.54], [8.763, 7.493, 11.855], [2.43, 1.911, 5.737], [4.562, 9.579, 14.617], [4.56, 3.036, 10.365], [3.106, 0.742, 9.782], [4.439, 0.126, 7.581], [2.148, 1.696, 10.687], [9.932, 1.533, 7.236], [9.059, 4.454, 11.311], [10.37, 0.141, 10.086], [4.069, 6.708, 11.813], [4.771, 2.489, 8.758], [3.596, 8.242, 12.226], [5.01, 4.576, 10.556], [3.667, 1.329, 8.382], [3.188, 6.25, 9.503], [2.744, 3.464, 5.308], [8.448, 7.494, 6.534], [9.992, 7.895, 12.874], [5.718, 10.355, 13.743], [3.612, 7.319, 6.265], [5.16, 9.081, 16.012], [7.721, 10.218, 5.796], [0.664, 5.128, 5.616], [2.115, 6.365, 8.313], [6.062, 6.389, 8.003], [10.367, 8.626, 16.08], [2.249, 4.91, 5.857], [8.604, 1.15, 8.09], [9.87, 1.815, 5.632], [2.87, 3.18, 10.546], [0.434, 9.431, 9.149], [9.274, 7.823, 10.353], [9.361, 3.34, 5.295], [0.924, 1.578, 5.167], [7.606, 2.42, 7.905], [9.434, 7.773, 7.812], [8.337, 8.736, 5.494], [10.273, 7.934, 9.13], [4.711, 6.505, 7.143], [5.094, 2.112, 11.577], [7.852, 10.403, 7.409], [10.366, 10.113, 11.591], [9.651, 4.77, 6.038], [9.295, 4.494, 7.611], [0.762, 6.662, 9.109], [6.132, 10.405, 5.451], [3.072, 6.178, 5.208], [8.526, 5.886, 11.855], [4.128, 8.732, 5.678], [7.008, 7.414, 7.228], [8.808, 6.131, 5.704], [6.715, 4.896, 7.993], [2.352, 7.602, 7.274], [1.468, 0.296, 18.738], [8.712, 0.802, 5.053], [1.976, 8.479, 12.045], [2.51, 1.845, 7.364], [8.892, 0.639, 9.595], [7.475, 8.388, 12.109], [0.121, 4.24, 11.303], [8.542, 1.87, 23.69], [2.983, 7.099, 19.553], [8.376, 0.285, 19.571], [4.607, 3.799, 18.123], [3.486, 0.338, 14.682], [8.511, 3.621, 21.735], [0.793, 10.005, 13.95], [5.262, 2.245, 16.148], [0.857, 8.856, 23.763], [7.112, 1.923, 19.881], [1.632, 7.132, 18.011], [7.396, 2.995, 17.712], [4.666, 5.358, 22.22], [8.545, 8.863, 23.699], [8.509, 10.61, 21.743], [6.238, 5.406, 16.4], [5.786, 3.612, 21.923], [3.296, 1.863, 23.702], [8.514, 7.12, 21.734], [9.532, 0.246, 17.927], [0.541, 7.115, 21.934], [3.332, 3.746, 19.698], [1.326, 4.56, 16.421], [9.716, 5.325, 20.084], [3.297, 8.854, 23.69], [7.255, 7.112, 23.316], [4.263, 0.227, 18.026], [9.921, 5.367, 22.221], [4.294, 1.858, 20.047], [8.231, 8.896, 15.214], [7.25, 3.616, 23.316], [3.262, 7.092, 21.742], [8.398, 6.931, 19.606], [1.661, 1.248, 14.288], [9.922, 8.862, 22.232], [3.256, 10.615, 21.745], [3.257, 3.603, 21.736], [3.295, 5.35, 23.696], [9.922, 1.864, 22.228], [0.855, 1.864, 23.758], [0.852, 5.364, 23.754], [7.253, 10.614, 23.324], [5.699, 5.7, 18.203], [4.302, 7.157, 17.993], [0.534, 3.614, 21.937], [2.006, 10.61, 23.333], [6.106, 8.86, 23.747], [0.535, 10.611, 21.95], [8.411, 3.517, 19.515], [5.756, 1.809, 18.182], [6.1, 5.363, 23.745], [9.324, 8.878, 19.991], [8.542, 5.371, 23.686], [0.496, 5.43, 18.185], [5.402, 8.965, 17.946], [1.943, 8.762, 19.968], [9.927, 3.596, 18.142], [2.005, 7.106, 23.326], [3.152, 10.484, 19.682], [6.798, 10.443, 18.318], [4.665, 1.864, 22.225], [4.498, 8.894, 19.98], [6.103, 1.869, 23.749], [9.734, 1.829, 20.046], [7.233, 5.194, 19.456], [4.673, 8.858, 22.223], [0.406, 1.784, 17.966], [5.781, 10.613, 21.939], [9.352, 4.658, 15.509], [2.006, 3.61, 23.324], [5.787, 7.108, 21.925], [1.938, 5.262, 19.632], [9.6, 6.913, 18.066], [4.953, 1.902, 13.913], [1.736, 4.059, 12.604], [3.129, 3.13, 16.457], [0.511, 3.015, 14.185], [0.401, 8.873, 18.407], [3.144, 2.99, 14.292], [3.898, 8.34, 13.826], [4.467, 5.478, 20.094], [6.803, 7.571, 18.563], [8.444, 3.478, 12.519], [7.052, 2.631, 13.949], [6.378, 10.078, 11.761], [7.743, 2.452, 12.845], [2.103, 2.856, 18.468], [7.437, 3.872, 15.796], [1.996, 1.578, 12.274], [7.721, 1.382, 12.224], [1.063, 5.453, 13.957], [9.292, 8.758, 15.636], [1.434, 1.631, 16.258]]}, "notes_on_the_results": {"known_limit": "Where our DFT code holds a lanthanide's 4f shell in the core, it uses pslibrary's PAW files with an added f projector. That projector was set by agreement with VASP, so a repeat in VASP isn't wholly independent. "}, "run_times": ["melt and quench of 2 cells with the learned potential PET-MAD, 64 runs (165 atoms): 2,733 to 6,020 s each on 4 vCPUs (AMD EPYC).", "r²SCAN relaxation in our DFT code, 126 runs (165 atoms): 150 to 1,183 s each on 16 vCPUs (AMD EPYC, Intel Xeon).", "HSE06 single point in our DFT code, 4 runs (165 atoms): 540 to 1,807 s each on 16 vCPUs (AMD EPYC, Intel Xeon)."]}